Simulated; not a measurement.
{"formula": "Bi10Mo3O24", "space_group": "C2", "property": "phonon spectrum", "method": {"name": "harmonic phonons by finite displacements in r²SCAN", "program": "The DFT code for the forces and phonopy 4.13 for the interpolation, with our own scripts for the force constants and sums", "known_error": "In our tests of r²SCAN on insulators without moments, the highest optical frequency at Γ, without any longitudinal shift, was typically 1.3% from the measured one (91 crystals) and the entropy at 298 K 1.2% (62), with nine in ten within about 6 and 4%, but one soft polar mode was 30% too low."}, "notes": ["The force constants are from frozen waves at 6 distinct wavevectors, on a superlattice that is at least 11 Å across.", "The LO–TO splitting is from Born charges and ε∞ found by perturbation theory with r²SCAN.", "The sums over the modes are given whether or not the crystal survives to each temperature, and leave out anharmonicity and thermal expansion.", "An instability between the calculated wavevectors could be missed, as could a weak one to a uniform strain.", "The Debye temperature is that of a Debye spectrum with the same mean frequency, and can lie far from the usual one, which rests on the sound waves.", "The dispersion's lines are in the reciprocal axes of the conventional cell, and run from Γ up to the wave that doubles the primitive cell. A point with * is interpolated, which is least sure for the lowest branches, and can make a real mode imaginary. At ζ = 0 the longitudinal modes have their shift for that direction. Only the lowest and the highest modes are listed, and … stands for the rest.", "Wavevectors q are in the reciprocal axes of the conventional cell.", "The vibrations are calculated without spin–orbit coupling, which can shift them with such heavy atoms.", "The remaining notes are on the crystal's structure and ground state.", "With spin–orbit coupling a gap in r²SCAN is usually too narrow, so it needn't be nearer the real one than the gap without."], "caution": "The crystal's structure or ground state is in some doubt; see the notes after the results.", "values": {"has_imaginary_modes": false, "highest_frequency_cm-1": 907, "optical_frequencies_at_gamma_cm-1": [41, 44, 47, 51, 52, 54, 59, 60, 62, 66, 66, 68, 68, 70, 72, 75, 76, 80, 81, 88, 88, 90, 94, 98, 103, 103, 107, 112, 118, 121, 121, 123, 126, 131, 132, 138, 141, 142, 144, 149, 154, 158, 163, 173, 174, 182, 187, 200, 205, 226, 226, 235, 249, 254, 261, 267, 273, 273, 277, 281, 293, 293, 301, 304, 312, 323, 326, 335, 336, 340, 349, 350, 357, 357, 363, 371, 377, 382, 386, 399, 403, 430, 440, 441, 447, 450, 477, 505, 509, 520, 524, 549, 562, 574, 617, 624, 743, 744, 761, 772, 779, 801, 813, 816, 832, 877, 885, 906], "frequencies_at_zone_boundary_cm-1": {"q = (1, 0, 1/2)": [21, 29, 35, 38, 41, 42, 47, 50, 52, 57, 60, 64, 66, 69, 70, 70, 75, 78, 78, 78, 80, 82, 86, 86, 89, 99, 101, 104, 104, 106, 112, 117, 117, 123, 125, 127, 132, 133, 139, 141, 143, 148, 151, 152, 156, 169, 174, 176, 192, 194, 204, 219, 220, 229, 240, 251, 256, 258, 262, 273, 276, 280, 287, 288, 298, 303, 306, 310, 325, 325, 335, 335, 342, 347, 352, 356, 361, 362, 372, 381, 387, 390, 399, 401, 430, 437, 449, 449, 460, 480, 485, 513, 532, 548, 559, 567, 577, 621, 622, 741, 747, 776, 782, 790, 795, 809, 813, 869, 879, 885, 906], "q = (1, 0, 0)": [23, 25, 27, 30, 45, 46, 50, 54, 55, 56, 58, 63, 65, 66, 69, 73, 74, 75, 78, 82, 82, 84, 87, 88, 91, 92, 97, 97, 103, 106, 109, 117, 125, 125, 127, 128, 130, 135, 136, 138, 141, 146, 150, 155, 156, 169, 170, 178, 184, 187, 205, 223, 228, 229, 242, 249, 261, 264, 267, 273, 276, 280, 288, 296, 297, 300, 308, 312, 327, 329, 331, 338, 341, 346, 350, 352, 362, 366, 373, 384, 387, 387, 410, 419, 432, 437, 442, 457, 469, 491, 499, 505, 522, 531, 548, 567, 591, 620, 620, 744, 744, 772, 775, 800, 801, 814, 824, 844, 878, 885, 906], "q = (0, 0, 1/2)": [24, 29, 36, 41, 44, 44, 49, 52, 55, 58, 58, 60, 64, 65, 68, 73, 74, 75, 77, 80, 80, 81, 83, 89, 90, 96, 100, 103, 106, 106, 114, 117, 121, 124, 128, 128, 131, 135, 138, 139, 146, 149, 152, 157, 158, 164, 165, 180, 186, 193, 199, 209, 224, 227, 227, 251, 255, 262, 267, 270, 273, 275, 280, 287, 293, 303, 305, 312, 328, 330, 332, 339, 346, 350, 354, 356, 356, 366, 372, 374, 376, 390, 400, 402, 430, 438, 440, 451, 457, 478, 511, 520, 525, 551, 558, 564, 581, 620, 623, 743, 748, 765, 778, 784, 798, 809, 813, 875, 877, 895, 906], "q = (1/2, 1/2, 1/2)": [35, 37, 41, 42, 47, 50, 53, 58, 60, 60, 63, 65, 67, 67, 68, 70, 72, 77, 78, 80, 82, 85, 86, 88, 89, 93, 94, 96, 100, 110, 111, 113, 117, 119, 127, 129, 132, 134, 136, 138, 144, 145, 146, 153, 156, 177, 179, 181, 191, 198, 200, 209, 226, 238, 247, 261, 266, 273, 278, 283, 285, 286, 289, 290, 303, 310, 320, 329, 329, 334, 338, 342, 347, 352, 355, 358, 363, 367, 380, 390, 401, 408, 411, 418, 422, 426, 436, 463, 469, 479, 488, 497, 509, 521, 550, 555, 565, 618, 619, 758, 758, 774, 780, 783, 791, 808, 821, 825, 881, 883, 906], "q = (1/2, 1/2, 0)": [39, 41, 42, 45, 46, 51, 52, 55, 59, 61, 62, 64, 66, 68, 69, 70, 72, 73, 76, 80, 81, 83, 86, 88, 90, 94, 98, 100, 107, 109, 111, 114, 117, 124, 126, 128, 130, 135, 136, 139, 142, 145, 149, 154, 160, 170, 173, 183, 196, 197, 200, 211, 220, 239, 250, 253, 263, 270, 273, 277, 286, 288, 291, 296, 303, 314, 319, 327, 328, 333, 339, 340, 350, 352, 352, 357, 361, 368, 382, 391, 401, 406, 410, 419, 423, 427, 439, 465, 469, 483, 489, 498, 512, 524, 548, 553, 564, 618, 622, 758, 758, 776, 779, 783, 794, 810, 821, 824, 881, 883, 907]}, "dispersion_cm-1": {"(ζ, 0, 0)": {"ζ = 0": [0, 0, 0, 41, 44, 51, 51, 52, 54, 59, 60, 65, 66, 66, 69, 71, 72, "…", 824, 843, 877, 886, 906], "ζ = 1/2*": [13, 14, 27, 36, 40, 48, 51, 53, 56, 57, 61, 64, 65, 67, 68, "…", 824, 843, 878, 885, 906], "ζ = 1": [23, 25, 27, 30, 45, 46, 50, 54, 55, 56, 58, 63, 65, 66, 69, "…", 824, 844, 878, 885, 906]}, "(0, ζ, 0)": {"ζ = 0": [0, 0, 0, 41, 45, 47, 52, 52, 55, 59, 60, 62, 66, 66, 68, 70, 73, "…", 832, 834, 877, 885, 906], "ζ = 1/2*": [39, 42, 42, 44, 47, 51, 52, 54, 59, 61, 62, 64, 67, 67, 69, "…", 821, 824, 881, 883, 907], "ζ = 1": [23, 25, 27, 30, 45, 46, 50, 54, 55, 56, 58, 63, 65, 66, 69, "…", 824, 844, 878, 885, 906]}, "(0, 0, ζ)": {"ζ = 0": [0, 0, 0, 42, 44, 47, 51, 54, 54, 59, 61, 63, 66, 67, 68, 69, 71, "…", 816, 872, 877, 894, 906], "ζ = 1/4*": [17, 19, 29, 40, 43, 47, 51, 51, 55, 56, 60, 63, 64, 66, 69, "…", 814, 874, 877, 895, 906], "ζ = 1/2": [24, 29, 36, 41, 44, 44, 49, 52, 55, 58, 58, 60, 64, 65, 69, "…", 813, 875, 877, 895, 906]}}, "density_of_states": {"bin_width_cm-1": 50, "percent_of_modes": [6, 19, 13, 7, 5, 8, 8, 7, 5, 4, 3, 2, 2, 0, 1, 5, 3, 2, 1]}, "mean_frequency_cm-1": 298, "mean_frequency_by_element_cm-1": {"Bi": 104, "Mo": 279, "O": 382}, "debye_temperature_of_the_mean_frequency_K": 573, "widest_gap_cm-1": 115, "branch_groups": [{"branches": 97, "range_cm-1": [0, 592], "kinetic_energy_percent": {"O": 62, "Bi": 31}}, {"branches": 2, "range_cm-1": [617, 626], "kinetic_energy_percent": {"O": 97}}, {"branches": 11, "range_cm-1": [741, 895], "kinetic_energy_percent": {"O": 83, "Mo": 17}}, {"branches": 1, "range_cm-1": [906, 907], "kinetic_energy_percent": {"O": 100}}], "zero_point_energy_meV_per_atom": 55.5, "vibrational_free_energy_meV_per_atom": {"50 K": 55, "100 K": 51, "200 K": 35, "298 K": 11, "600 K": -101, "1000 K": -306}, "vibrational_entropy_J_per_K_mol_atoms": {"50 K": 4.0, "100 K": 10.0, "200 K": 19.9, "298 K": 27.4, "600 K": 42.9, "1000 K": 55.1}, "isochoric_heat_capacity_J_per_K_mol_atoms": {"50 K": 6.3, "100 K": 11.3, "200 K": 17.3, "298 K": 20.2, "600 K": 23.4, "1000 K": 24.3}, "isochoric_specific_heat_at_298_K_J_per_g_K": 0.271, "mean_on_site_force_constant_N_per_m": {"Bi": 199, "Mo": 884, "O": 185}, "rms_displacement_along_one_axis_at_298_K_Å": {"Bi": 0.094, "Mo": 0.102, "O": 0.135}, "rms_displacement_along_one_axis_at_0_K_Å": {"Bi": 0.033, "Mo": 0.039, "O": 0.067}, "rms_displacement_by_axis_at_298_K_Å": {"Bi": {"a": 0.094, "b": 0.092, "c": 0.097}, "Mo": {"a": 0.111, "b": 0.106, "c": 0.09}, "O": {"a": 0.136, "b": 0.132, "c": 0.138}}}, "structure": {"cell": {"a": 23.734, "b": 5.658, "c": 8.729, "beta": 95.89}, "sites": [["Bi", "4c", 0.0367, 0.0003, 0.324], ["Bi", "4c", 0.0759, 0.5, 0.5907], ["Bi", "4c", 0.1483, 0.4789, 0.2475], ["Bi", "4c", 0.1929, 0.9182, 0.5458], ["Bi", "4c", 0.2397, 0.4764, 0.8126], ["Mo", "2a", 0, 0.5169, 0], ["Mo", "4c", 0.1265, 0.9575, 0.9251], ["O", "2b", 0, 0.2047, 0.5], ["O", "2b", 0, 0.7186, 0.5], ["O", "4c", 0.0102, 0.3472, 0.8353], ["O", "4c", 0.06, 0.6987, 0.0512], ["O", "4c", 0.0757, 0.892, 0.7666], ["O", "4c", 0.1029, 0.2669, 0.405], ["O", "4c", 0.1086, 0.1364, 0.0813], ["O", "4c", 0.1084, 0.7557, 0.4247], ["O", "4c", 0.171, 0.7153, 0.9892], ["O", "4c", 0.1757, 0.1386, 0.8372], ["O", "4c", 0.1757, 0.5725, 0.6438], ["O", "4c", 0.222, 0.7493, 0.3478], ["O", "4c", 0.2231, 0.2642, 0.313]], "relaxed_in": "r²SCAN", "starting_structure": "a calculated one from the Materials Project"}, "ground_state": {"method": "r²SCAN", "program": "dft", "energy_above_hull_meV_per_atom": 0, "magnetic_order": "none"}, "notes_on_the_results": {"notes": ["The optical frequencies at Γ are without the shift of the longitudinal modes, which takes none above the highest.", "The zone's boundary is listed only where a wave doubles the cell. The softest mode there has 45% of its kinetic energy on O, 36% on Bi and 19% on Mo. O moves furthest.", "The remaining notes are on the crystal's structure and ground state.", "The ground state's band edges weren't searched for again with spin–orbit coupling, so its gap with that may be too wide.", "Without spin–orbit coupling, a wide gap in r²SCAN of an oxide of Bi is typically within about 10% of the measured edge of absorption."]}, "run_times": {"this_property": ["r²SCAN single point, 506 runs: from 31 s (37 atoms, 48 k-points) to 4.4 min (74 atoms, 24 k-points) on 16 vCPUs, summing to 15 h.", "r²SCAN DFPT permittivity and Born charges with their ground state (37 atoms, 25 k-points, further k-points of its own for the field's response): 54 s on 16 vCPUs (AMD EPYC).", "phonopy, phonon spectrum and thermal properties from given force constants (37 atoms): 16 s on 4 vCPUs (AMD EPYC).", "phonopy, phonon density of states from given force constants (37 atoms): 6 s on 4 vCPUs (AMD EPYC).", "phonopy, phonon dispersion from given force constants (37 atoms): 2 s on 4 vCPUs (AMD EPYC).", "Together these used 242 vCPU-hours."]}}